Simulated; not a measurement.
{"formula": "C14H14F3NO2", "space_group": "P-1", "property": "relaxed structure and formation energy", "method": {"name": "r²SCAN+rVV10", "program": "dft", "known_error": "On molecular and organic crystals with hydrogen in our tests, none with a Hubbard U, it put 14 formation energies 0.1 eV per atom below their measured enthalpies, and made volumes 5% too small, on average. Its competing phases and elements may have used any of our builds. Put on one zero, their energies agreed within 0.13 meV per atom in nine of ten, but about one magnetic run in fifty ended in another state."}, "notes": ["The hull is built from a list of measured and predicted phases of these elements, in the same method. Most of those were relaxed by a learned potential and then loosely by DFT, which in a few left the potential's cell as it was.", "The formation energy leaves out zero-point energy, which matters with so much hydrogen.", "The cohesive energy is relative to free atoms, and not to free molecules.", "An organic compound can lie far above the hull and still keep, since its bonds change only over high barriers.", "The groups are judged by their atoms' distances, and leave out bonds to metals.", "A label such as C1 counts that element's sites, in the structure's order.", "The formation energy is relative to graphite, H₂ molecules, O₂ molecules, N₂ molecules and F₂ molecules.", "Our list of phases has no other structure of this formula, so none was compared.", "In a crystal of molecules, the gap in r²SCAN+rVV10 was typically 35 to 45% narrower than by G₀W₀ in our tests."], "structure": {"cell": {"a": 6.326, "b": 7.562, "c": 13.859, "alpha": 95.72, "beta": 93.47, "gamma": 112.64}, "sites": [["C", "2i", 0.007, 0.206, 0.1817], ["C", "2i", 0.0598, 0.3338, 0.099], ["C", "2i", 0.0819, 0.762, 0.5571], ["C", "2i", 0.0768, 0.0072, 0.8601], ["C", "2i", 0.0975, 0.1473, 0.7835], ["C", "2i", 0.1172, 0.8176, 0.465], ["C", "2i", 0.1876, 0.628, 0.7031], ["C", "2i", 0.2298, 0.6922, 0.6038], ["C", "2i", 0.2991, 0.8034, 0.4177], ["C", "2i", 0.3425, 0.0852, 0.8749], ["C", "2i", 0.3554, 0.2583, 0.8208], ["C", "2i", 0.3939, 0.9361, 0.8114], ["C", "2i", 0.4121, 0.6787, 0.5566], ["C", "2i", 0.446, 0.7333, 0.4638], ["H", "2i", -0.014, 0.226, 0.7889], ["H", "2i", -0.011, 0.0317, 0.9218], ["H", "2i", 0.0021, 0.8734, 0.4303], ["H", "2i", 0.0169, 0.5129, 0.6995], ["H", "2i", 0.0618, 0.2292, 0.4068], ["H", "2i", 0.0706, 0.0722, 0.7096], ["H", "2i", 0.2904, 0.199, 0.2401], ["H", "2i", 0.3147, 0.5722, 0.7275], ["H", "2i", 0.3278, 0.8506, 0.3465], ["H", "2i", 0.3853, 0.3856, 0.8728], ["H", "2i", 0.4345, 0.1161, 0.9477], ["H", "2i", 0.4101, 0.2769, 0.5717], ["H", "2i", 0.4796, 0.2984, 0.7673], ["H", "2i", 0.4715, 0.3746, 0.4076], ["O", "2i", 0.1976, 0.2777, 0.2508], ["O", "2i", 0.4129, 0.048, 0.2084], ["N", "2i", 0.196, 0.7842, 0.7766], ["F", "2i", 0.1054, 0.5192, 0.1314], ["F", "2i", 0.1197, 0.7267, 0.9712], ["F", "2i", 0.2429, 0.3285, 0.0562]], "relaxed_in": "r²SCAN+rVV10", "before_relaxation": {"source": "a measured one from the Crystallography Open Database", "space_group": "P-1", "cell": {"a": 6.427, "b": 7.767, "c": 14.11, "alpha": 95.29, "beta": 94.21, "gamma": 111.87}, "sites": [["C", "2i", 0.0002, 0.2023, 0.1826], ["C", "2i", 0.0512, 0.3276, 0.1027], ["C", "2i", 0.0816, 0.76, 0.5572], ["C", "2i", 0.0825, 0.0037, 0.8592], ["C", "2i", 0.0961, 0.1426, 0.7858], ["C", "2i", 0.1161, 0.8121, 0.4663], ["C", "2i", 0.1862, 0.6336, 0.7031], ["C", "2i", 0.227, 0.6939, 0.6051], ["C", "2i", 0.2961, 0.7983, 0.4224], ["C", "2i", 0.3419, 0.0773, 0.8716], ["C", "2i", 0.3501, 0.2459, 0.8198], ["C", "2i", 0.3913, 0.9326, 0.8083], ["C", "2i", 0.4066, 0.6805, 0.5608], ["C", "2i", 0.4402, 0.7325, 0.4693], ["H", "2i", 0.0056, 0.2194, 0.7985], ["H", "2i", 0.0153, 0.0274, 0.9183], ["H", "2i", 0.0158, 0.8575, 0.4341], ["H", "2i", 0.0359, 0.531, 0.6986], ["H", "2i", 0.0425, 0.2304, 0.4133], ["H", "2i", 0.0633, 0.0838, 0.7182], ["H", "2i", 0.2686, 0.2065, 0.2418], ["H", "2i", 0.3008, 0.5841, 0.7244], ["H", "2i", 0.3196, 0.8341, 0.3602], ["H", "2i", 0.3866, 0.3631, 0.8635], ["H", "2i", 0.4164, 0.1076, 0.9392], ["H", "2i", 0.4365, 0.2778, 0.5606], ["H", "2i", 0.4467, 0.2667, 0.7671], ["H", "2i", 0.4924, 0.3643, 0.4071], ["O", "2i", 0.1886, 0.2696, 0.2509], ["O", "2i", 0.4217, 0.0543, 0.2115], ["N", "2i", 0.1963, 0.7868, 0.7752], ["F", "2i", 0.0954, 0.507, 0.1342], ["F", "2i", 0.122, 0.7279, 0.9671], ["F", "2i", 0.2311, 0.3239, 0.061]]}}, "values": {"formation_energy_eV_per_atom": -0.364, "energy_above_hull_meV_per_atom": 247, "cohesive_energy_eV_per_atom": 4.89, "band_gap_eV": 4.52, "gap_is_direct": true, "least_direct_gap_eV": 4.52, "density_g_per_cm3": 1.57, "volume_Å3_per_atom": 8.9, "magnetic_order": "none", "covalent_groups_of_non_metals_per_formula_unit": {"C14H14F3NO2": 1}, "dimensions_of_bonding": 0, "is_polar": false, "nearest_neighbours_Å": {"H–O": 0.99, "C–H": 1.08, "C–O": 1.23, "C–F": 1.34, "C–N": 1.35, "C–C": 1.39}, "neighbours": {"C1": "1 O at 1.38 Å, 1 N at 1.46 Å and 2 C at 1.53 and 1.54 Å", "C2": "3 F (1 at 1.34 and 2 at 1.35 Å) and 1 C at 1.54 Å", "C3, C6, C9, C13 and C14": "1 H at 1.08 Å and 2 C at 1.39 to 1.40 Å (C–C–C 119 to 121°)", "C4 and C10": "1 H at 1.09 Å and 3 C at 1.51 to 1.55 Å", "C5 and C11": "2 H at 1.08 to 1.09 Å (109° apart) and 2 C at 1.55 Å (C–C–C 88 to 90°)", "C7": "2 H at 1.09 Å (108° apart), 1 N at 1.46 Å and 1 C at 1.51 Å (N–C–C 112°)", "C8": "3 C (1 at 1.39, 1 at 1.40 and 1 at 1.51 Å)", "C12": "1 O at 1.23 Å, 1 N at 1.35 Å and 1 C at 1.51 Å", "H1, H2, H3, H4, H5, H6, H8, H9, H10, H11, H12, H13 and H14": "1 C at 1.08 to 1.09 Å", "H7": "1 O at 0.99 Å, facing 1 O at 1.65 Å (O–H···O 171°)", "O1": "1 H at 0.99 Å and 1 C at 1.38 Å", "O2": "1 C at 1.23 Å", "N": "3 C (1 at 1.35 and 2 at 1.46 Å)", "F1, F2 and F3": "1 C at 1.34 to 1.35 Å"}, "lowest_mixture_of_other_formulas": [{"formula": "C", "share_of_atoms": 0.382}, {"formula": "NH4HF2", "space_group": "Pmna", "share_of_atoms": 0.235, "formation_energy_eV_per_atom": -1.183, "structure_is_from": "the Materials Project"}, {"formula": "CH4", "space_group": "I-43m", "share_of_atoms": 0.147, "formation_energy_eV_per_atom": -0.258, "structure_is_from": "the Materials Project"}, {"formula": "(H3O)F", "space_group": "Pnma", "share_of_atoms": 0.147, "formation_energy_eV_per_atom": -1.363, "structure_is_from": "the Materials Project"}, {"formula": "H2O", "space_group": "R-3", "share_of_atoms": 0.088, "formation_energy_eV_per_atom": -1.067, "structure_is_from": "the Materials Project"}], "energy_above_that_mixture_meV_per_atom": 247}, "measured": ["Measured at 193 K: a = 6.427 Å, b = 7.767 Å, c = 14.110 Å, α = 95.29°, β = 94.21° and γ = 111.87° (Organic & biomolecular chemistry, 2004; COD 7150382). The relaxed volume is 6.4% smaller. In the measured cell, the relaxed fractional coordinates put every atom but H within 0.11 Å of its measured place, and every H within 0.26 Å. A measured place of H is often rough, above all where it was found with X-rays, which hardly see H and put it too near the atom that it is bonded to."], "notes_on_the_results": {"notes": ["DFT reaches this structure both by itself and after a learned potential has taken the relaxation's first steps. No distortion of lower symmetry was looked for, except any that an order of spins or orbitals brings, so the crystal may be unstable against one.", "Its volume ends 6% smaller than in the measured structure from which it began. The calculation leaves out thermal and zero-point expansion.", "The strongest bonds, judged by their lengths, form separate C₁₄H₁₄O₂NF₃ groups, and the shortest contact between those is H–O at 1.65 Å. Between atoms other than H it is O–O at 2.63 Å.", "No moments survive from a start with parallel spins.", "The band gap is direct, at the zone-boundary point k = (0.5, −0.5, 0). The valence bands are as high at the zone-boundary point k = (0.5, −0.5, 0.5), to within 0.01 eV. Here k is in the reciprocal axes of the conventional cell."]}, "run_times": {"relaxation_and_ground_state": ["The learned potential PET-MAD, first guess at the structure, which DFT may not use (68 atoms): 53 s on 4 vCPUs (AMD EPYC).", "r²SCAN+rVV10 single point, 2 runs (68 atoms, 18 k-points, spin-polarised): 23 to 31 s each on 16 vCPUs (Intel Xeon).", "r²SCAN+rVV10 relaxation, 5 runs (68 atoms): from 13 s (12 k-points, 8 steps) to 73 s (18 k-points, 16 steps) on 16 vCPUs, summing to 2.9 min.", "r²SCAN+rVV10 single point with band energies, 3 runs (68 atoms, 18 k-points): from 17 s (bands at 48 k-points) to 84 s (bands at 80 k-points) on 16 vCPUs, summing to 2.2 min.", "Together these used 1.7 vCPU-hours."]}}